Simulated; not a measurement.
{"molecule": "TeH(NEtMe)", "what": "The cross section and rate for the ionisation of (ethylmethylamido)hydridotellurium by electrons, with its polarisability, in the gas", "formula": "C3H9NTe", "ligands": {"NEtMe": "ethylmethylamido"}, "about": "Each species is calculated as one molecule in vacuum, in its lowest form found. Molecules are chosen to fill series, and some have never been made.", "series": ["The ions of MH(NEtMe), in the gas", "The ions of Te(NEtMe)X, in the gas", "The ions of TeHX, in the gas", "The ions of TeH₂₋ₙ(NEtMe)ₙ, in the gas"], "method": {"structure": "The lowest form found of the neutral, a singlet, from starts that the learned potential OrbMol-v2 proposed. It was relaxed in ωB97X-D3(BJ), in PySCF.", "cross_section": "The binary-encounter-Bethe (BEB) model of Kim and Rudd (Phys. Rev. A 50, 3954), a formula with no fitted constant, on the binding and kinetic energies of Hartree–Fock orbitals from PySCF 2.15.1. Those are in def2-TZVP. The level with the largest share (93%) of the orbital that ωB97X-D3(BJ)'s ion lacks is moved to ωB97M-V's vertical ionisation energy, as is any that lies above that, and the others keep Hartree–Fock's energies, which are often too deep. The rates depend strongly on those levels, so they're rougher than the peak. It's the total over all the ions that a collision gives, but leaves out excitation followed by autoionisation. Orbitals of like energies are listed together. Atoms beyond Ne have that basis uncontracted, and SBKJC core potentials, after Huo and Kim (Chem. Phys. Lett. 319, 576). Ionisation from those cores is left out.", "on_G₀W₀'s_levels": "The same sum, on ωB97X-D3(BJ)'s orbitals in that basis, with their binding energies from PySCF's G₀W₀ (density-fitted, by analytic continuation), and with no level moved. Each estimates a band of the photoelectron spectrum, without spin–orbit coupling, though beyond about 20 eV a real band often breaks up into satellites. Levels that DFT puts deeper than 40 eV only keep DFT's energies, and are marked so. A level's make-up is Löwdin's, in the free atoms' orbitals.", "dipole_and_polarisability": "ωB97M-V without its VV10 term, in PySCF, with all electrons in x2c-TZVPPall and diffuse functions. The polarisability is the electronic part alone, from the dipole in small static fields."}, "checks_against_measurements": ["On 13 measured peak cross sections of main-group molecules (etchants, CO2 and halides of Si, Ga, Ge and Sn), BEB on Hartree–Fock's levels is off by a mean of 1.54 Å² (20.6%), and it misses the limits that were set beforehand (20% in values, 50% in their differences, and 85% of those with the right sign). Its mean signed error is -9.8%, and its largest is 3.71 Å². Its differences between related molecules are 38% off, and 10 of the 11 that are clearly not zero have the right sign. On those 13, BEB on G₀W₀'s levels is off by 22.7%, and misses the limits too. On 7 more (alcohols, oxides of nitrogen and C2H2), which are too few to judge, the two are off by 12.5% and 20.6%, or 16.1% and 19.5% with a rough value for SiMe4.", "The rates, and the cross sections away from the peak, aren't checked.", "On 240 measured photoelectron bands up to 20 eV, of 50 small closed-shell molecules with no metal (matched in order), G₀W₀ is off by a mean of 0.24 eV (1.6%) and at most 1.0 eV, which passes the limit of 3% that was set beforehand. On 58 measured first bands of closed shells, many with heavy atoms, G₀W₀ is off by a mean of 0.15 eV (1.3%) and at most 0.5 eV, which passes the limit of 3% that was set beforehand. Radicals' aren't checked.", "On 16 measured polarisabilities (of hydrides, halides, three metallocenes and OsO4), ωB97M-V is off by a mean of 0.31 Å³ (3.6%), which passes the limit of 6% that was set beforehand, as do its trends. It had no case like this one, so this counts as unchecked."], "vertical_ionisation_energy_eV": {"ωB97M-V": 8.27, "PBE0-D3(BJ)": 8.18, "r²SCAN-D4": 8.1, "B2GP-PLYP-D3(BJ)": 8.2, "CCSD(T)": 8.28}, "Hartree–Fock_orbitals_[binding_eV,kinetic_eV,electrons]": [[8.3, 13.2, 2, "moved to the ionisation energy"], [10.0, 40.2, 2], [11.3, 22.2, 2], [13.4, 26.9, 2], [13.5, 32.1, 4], [14.4, 29.5, 2], [15.6, 26.2, 2], [16.5, 28.1, 2], [16.9, 31.6, 2], [17.3, 24.3, 2], [20.7, 27.0, 2], [23.1, 25.6, 2], [24.4, 35.4, 2], [27.5, 36.6, 2], [32.7, 44.8, 2], [305.9, 436.0, 6], [423.5, 602.0, 2]], "BEB_cross_section_Å²": {"10 eV": 0.585, "12 eV": 1.52, "15 eV": 3.25, "20 eV": 6.66, "30 eV": 11.5, "50 eV": 15.1, "70 eV": 15.6, "100 eV": 14.9, "200 eV": 11.5, "500 eV": 6.6, "1000 eV": 3.97}, "its_peak": {"eV": 68, "Å²": 15.6}, "BEB_rate_coefficient_for_Maxwellian_electrons_m³_per_s": {"kT = 2 eV": {"value": 7.8e-16, "with_the_methods'_highest_and_lowest_ionisation_energies": [7.8e-16, 8.6e-16]}, "kT = 3 eV": {"value": 4.9e-15, "with_the_methods'_highest_and_lowest_ionisation_energies": [4.9e-15, 5.2e-15]}, "kT = 5 eV": {"value": 2.6e-14, "with_the_methods'_highest_and_lowest_ionisation_energies": [2.6e-14, 2.7e-14]}, "kT = 10 eV": {"value": 1.2e-13, "with_the_methods'_highest_and_lowest_ionisation_energies": [1.2e-13, 1.2e-13]}}, "on_G₀W₀'s_levels": {"G₀W₀_levels_[binding_eV,kinetic_eV,electrons,make-up]": [[8.2, 13.8, 2, "96% Te 5p"], [8.9, 41.6, 2, "67% N 2p, 22% H 1s"], [11.0, 24.3, 2, "44% Te 5p"], [12.7, 25.5, 2, "33% H 1s, 30% C 2p"], [12.7, 31.1, 2, "53% C 2p, 39% H 1s"], [12.8, 34.9, 2, "61% C 2p, 26% H 1s"], [13.6, 29.9, 2, "46% C 2p, 35% H 1s"], [14.7, 26.7, 2, "58% C 2p, 32% H 1s"], [15.2, 28.8, 2, "49% C 2p, 23% H 1s"], [15.7, 32.3, 2, "51% C 2p, 24% N 2p"], [16.0, 24.5, 2, "53% C 2p, 25% H 1s"], [18.7, 31.7, 2, "29% H 1s, 22% C 2p"], [20.7, 28.8, 2, "25% H 1s, 24% C 2s"], [21.5, 29.7, 2, "27% C 2s, 24% H 1s"], [24.1, 37.5, 2, "53% C 2s, 25% H 1s"], [27.8, 45.1, 2, "43% N 2s, 25% C 2s"], [279.9, 435.5, 6, "99% C 1s", "DFT's"], [392.4, 601.5, 2, "100% N 1s", "DFT's"]], "BEB_cross_section_Å²": {"10 eV": 0.768, "12 eV": 1.81, "15 eV": 3.91, "20 eV": 7.85, "30 eV": 13.2, "50 eV": 17.0, "70 eV": 17.4, "100 eV": 16.5, "200 eV": 12.6, "500 eV": 7.2, "1000 eV": 4.32}, "its_peak": {"eV": 66, "Å²": 17.4}, "BEB_rate_coefficient_for_Maxwellian_electrons_m³_per_s": {"kT = 2 eV": 9.5e-16, "kT = 3 eV": 5.9e-15, "kT = 5 eV": 3.1e-14, "kT = 10 eV": 1.4e-13}, "agreement": "Its first level, at 8.20 eV, is 1% below ωB97M-V's vertical ionisation energy without its spin–orbit shift. Its peak is 11% above that on Hartree–Fock's levels, and its rate at kT = 3 eV is 20% above theirs."}, "in_ωB97M-V": {"dipole_moment_D": 0.91, "mean_polarisability_Å³": 13.2}, "atoms_in_ωB97X-D3(BJ)_Å": "Te 0.000 0.000 0.000; H -0.053 -1.638 -0.325; C -2.266 1.108 -2.270; C -1.022 0.381 -2.755; N 0.153 0.607 -1.909; C 1.380 0.156 -2.556; H -2.605 0.725 -1.296; H -3.088 0.975 -2.991; H -2.064 2.185 -2.163; H -0.757 0.755 -3.760; H -1.230 -0.704 -2.872; H 1.382 -0.933 -2.767; H 1.503 0.687 -3.516; H 2.247 0.384 -1.920", "run_times": ["ωB97X-D3(BJ) relaxations of a neutral species, with its vibrations, and its single points in four functionals and with spin–orbit coupling, and its ions at that structure, its Hartree–Fock orbitals and its dipole in small fields, in PySCF (14 atoms): 442 s on 8 vCPUs (AMD EPYC).", "ωB97X-D3(BJ) single points of a neutral and its cation, with the neutral's Hartree–Fock orbitals and G0W0 levels, in PySCF (14 atoms): 41 s on 4 vCPUs (Intel Xeon)."]}